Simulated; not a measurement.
{"formula": "Sr3MgIn", "space_group": "Cmcm", "property": "plasma frequency and Fermi velocity", "method": {"name": "r²SCAN", "program": "The DFT code and BoltzTraP2 26.3.1", "known_error": "In our tests on 28 metals, its plasma frequencies missed the measured ones by 13% in the median and were mostly too high, most of all in the magnets Fe and FeSn, at 1.7 and 2.6 times the measured."}, "notes": ["BoltzTraP2 interpolated the bands from 4581 irreducible k-points. The sums over the Fermi surface are at 300 K, without spin–orbit coupling. The plasma frequency is Drude's, unscreened. All electrons are taken to have one mean free path λ, which isn't calculated. Correlations that make electrons heavier are left out."], "structure": {"cell": {"a": 5.854, "b": 22.646, "c": 5.851}, "sites": [["Sr", "4c", 0, 0.0731, 0.25], ["Sr", "4c", 0, 0.2498, 0.25], ["Sr", "4c", 0, 0.4269, 0.25], ["Mg", "4c", 0, 0.6612, 0.25], ["In", "4c", 0, 0.8397, 0.25]], "relaxed_in": "r²SCAN", "starting_structure": "a calculated one from the Alexandria database"}, "values": {"plasma_frequency_eV": 2.32, "rms_fermi_velocity_1e5_m_per_s": 3.35, "resistivity_times_mean_free_path_1e-16_ohm_m2": 34.2, "lowest_plasma_frequency_eV": 2.17, "highest_plasma_frequency_eV": 2.53, "resistivity_times_mean_free_path_along_best_axis_1e-16_ohm_m2": 31.8, "resistivity_times_mean_free_path_along_worst_axis_1e-16_ohm_m2": 37.5}, "ground_state": {"method": "r²SCAN", "program": "dft", "energy_above_hull_meV_per_atom": 45, "magnetic_order": "none"}, "notes_on_the_results": {"notes": ["The plasma frequency is 2.53 eV along b, 2.26 along c and 2.17 along a, with a root mean square of 2.32. On their own k-mesh, these sums have 0.71 states per eV and atom at the Fermi level.", "The resistivity times λ is 31.8 × 10⁻¹⁶ Ω m² along b, 33.9 along c and 37.5 along a, with a harmonic mean of 34.2."]}, "run_times": {"this_property": ["r²SCAN single point with band energies, 12 runs (10 atoms, 128 k-points): from 10 s (bands at 48 k-points) to 63 s (bands at 2,291 k-points) on 16 vCPUs (AMD EPYC), summing to 6.2 min.", "BoltzTraP2, band interpolation and Boltzmann transport, 5 runs (10 atoms): from 3 s (8 bands, 48 irreducible k-points) to 17 s (9 bands, 1,734 irreducible k-points) on 4 vCPUs (AMD EPYC), summing to 31 s.", "BoltzTraP2, band interpolation and Boltzmann transport (10 atoms, 9 bands, 4,581 irreducible k-points): 68 s on 32 vCPUs (Intel Xeon).", "Together these used 2.3 vCPU-hours."]}}